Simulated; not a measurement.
{"formula": "MgNiRh2N", "space_group": "P4/mmm", "property": "a calculation that gave no result", "of": {"calculation": "magnetocrystalline anisotropy", "settings": {"functional": "r2SCAN", "self-consistent": false}}, "method": {"name": "magnetocrystalline anisotropy, for the crystal as relaxed in r²SCAN", "program": "dft"}, "caution": "The crystal's structure or ground state is in some doubt; see the notes after the results.", "structure": {"cell": {"a": 4.077, "c": 3.711}, "sites": [["Mg", "1a", 0, 0, 0], ["Ni", "1c", 0.5, 0.5, 0], ["Rh", "2e", 0, 0.5, 0.5], ["N", "1d", 0.5, 0.5, 0.5]], "relaxed_in": "r²SCAN", "starting_structure": "a calculated one from the Alexandria database"}, "ground_state": {"method": "r²SCAN", "program": "dft", "energy_above_hull_meV_per_atom": 99, "magnetic_order": "ferromagnetic", "kind_of_order_is_decided_in_this_method": false}, "notes_on_the_results": {"notes": ["The anisotropy is not settled, since the spins' response to spin–orbit coupling could not be solved.", "The remaining notes are on the crystal's structure and ground state.", "The magnetic order is undecided, since the lowest states are too close to rank with confidence. DFT often gives a metal weak moments that the real one lacks, so this one's may not be real."]}, "run_times": {"this_calculation": ["r²SCAN single point with force-theorem magnetic anisotropy, stopped by an error (5 atoms, 686 k-points, spin-polarised): 17 s on 16 vCPUs (Intel Xeon)."]}}